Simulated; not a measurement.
{"formula": "SrAg2S2", "space_group": "P-3m1", "property": "electronic permittivity and Born charges", "method": {"name": "HSE06 perturbation theory, with the ions held, on the structure from r²SCAN", "program": "dft", "known_error": "In our tests of HSE06 on 19 crystals without moments, the electronic permittivity was typically 2% from the measured one, and at worst 35% too low."}, "notes": ["The indices and the reflectance, at normal incidence, hold well below the gap and above the vibrations, and the polarisability is by Clausius and Mossotti's relation. A single permittivity is a mean over directions, and the single index and the reflectance follow from the mean electronic permittivity. The principal indices are listed lowest first, and the birefringence is their spread.", "Tensors have x along a and y in the plane of a and b, and a Born tensor is that of the atom at its site's listed position, with a row for each direction of the field.", "The structure's stability wasn't tested in HSE06.", "The remaining notes are on the crystal's structure and ground state.", "r²SCAN puts Cu's and Ag's filled d levels too high, so such a compound's gap is typically 0.6 to 1.1 eV too narrow, and can close."], "caution": "Some of these results are doubtful; see the notes after them.", "structure": {"cell": {"a": 4.282, "c": 7.02}, "sites": [["Ag", "2d", "1/3", "2/3", 0.379], ["Sr", "1a", 0, 0, 0], ["S", "2d", "1/3", "2/3", 0.7603]], "relaxed_in": "r²SCAN", "starting_structure": "a calculated one from the Alexandria database"}, "values": {"electronic_permittivity": 5.8, "refractive_index": 2.41, "principal_refractive_indices": [2.403, 2.403, 2.416], "birefringence": 0.013, "reflectance_below_the_gap": 0.171, "electronic_polarisability_Å3_per_formula_unit": 16.4, "electronic_permittivity_tensor": [[5.78, 0, 0], [0, 5.78, 0], [0, 0, 5.84]], "born_charges_e": [{"site": "Ag", "mean": 1.13, "tensor": [[1.2, 0, 0], [0, 1.2, 0], [0, 0, 1.0]]}, {"site": "Sr", "mean": 2.6, "tensor": [[2.46, 0, 0], [0, 2.46, 0], [0, 0, 2.88]]}, {"site": "S", "mean": -2.43, "tensor": [[-2.43, 0, 0], [0, -2.43, 0], [0, 0, -2.44]]}]}, "ground_state": {"method": "r²SCAN", "program": "dft", "energy_above_hull_meV_per_atom": 2, "magnetic_order": "none"}, "notes_on_the_results": {"notes": ["Where the gap without exact exchange is narrow or closed, as it is here, HSE06's electronic permittivity can be far off."]}, "run_times": {"this_property": ["HSE06 single point (5 atoms, 75 k-points): 8 s on 16 vCPUs (Intel Xeon).", "HSE06 DFPT permittivity and Born charges with their ground state (5 atoms, 75 k-points, 600-point k-mesh for the field's response in a reduced basis, 864-point k-mesh for the sum of the electric susceptibility, 18-point k-mesh for the exact exchange in that response): 4.3 min on 16 vCPUs (AMD EPYC).", "Together these used 71 vCPU-minutes."]}}